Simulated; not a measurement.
{"formula": "Pd3AgAu4", "space_group": "C2/m", "property": "relaxed structure and formation energy", "method": {"name": "r²SCAN", "program": "dft", "known_error": "On alloys and other crystals with few anions or none in our tests, it missed measured formation enthalpies by 0.05 eV per atom and volumes by 1.5% on average. Its competing phases and elements may have used any of our builds. Put on one zero, their energies agreed within 0.13 meV per atom in nine of ten, but about one magnetic run in fifty ended in another state."}, "notes": ["A learned potential took the relaxation's first steps, and DFT finished it. No distortion of lower symmetry was looked for, except any that an order of spins or orbitals brings, so the crystal may be unstable against one.", "The values with spin–orbit coupling rest on a further run, with no atom moved. All the others leave it out.", "The hull is built from a list of measured and predicted phases of these elements, in the same method. Most of those were relaxed by a learned potential and then loosely by DFT, which in a few left the potential's cell as it was.", "In our tests the cohesive energies of 22 transition metals missed by 0.4 eV per atom on average, and a compound carries its elements' errors in proportion.", "The states at the Fermi level are averaged over about 0.1 eV.", "A label such as Pd1 counts that element's sites, in the structure's order.", "The formation energy is relative to fcc Pd (ferromagnetic in r²SCAN, unlike the real metal; the moments lower that metal by about 10 meV per Pd atom), fcc Ag and fcc Au."], "values": {"formation_energy_eV_per_atom": -0.091, "energy_above_hull_meV_per_atom": 31, "cohesive_energy_eV_per_atom": 3.7, "band_gap_eV": 0.0, "states_at_fermi_level_per_eV_per_atom": 0.33, "unenhanced_sommerfeld_coefficient_mJ_per_K2_per_mol_of_atoms": 0.79, "density_g_per_cm3": 15.32, "volume_Å3_per_atom": 16.46, "magnetic_order": "none", "formation_energy_with_spin_orbit_eV_per_atom": -0.097, "band_gap_with_spin_orbit_eV": 0.0, "states_at_fermi_level_with_spin_orbit_per_eV_per_atom": 0.34, "dimensions_of_bonding": 3, "is_polar": false, "nearest_neighbours_Å": {"Pd–Au": 2.79, "Au–Au": 2.84, "Pd–Ag": 2.84}, "neighbours": {"Pd1": "4 Au at 2.79 Å, 4 Ag at 2.85 Å and 4 Pd at 2.88 Å [cuboctahedron]", "Pd2": "2 Ag at 2.84 Å, 7 Au (2 at 2.84, 4 at 2.85 and 1 at 2.87 Å) and 3 Pd at 2.88 Å [cuboctahedron]", "Ag": "8 Pd (4 at 2.84 and 4 at 2.85 Å), 2 Au at 2.84 Å and 2 Ag at 2.88 Å [cuboctahedron]", "Au1": "9 Au at 2.84 to 2.91 Å and 3 Pd (2 at 2.85 and 1 at 2.87 Å) [cuboctahedron]", "Au2": "6 Pd (2 at 2.79, 2 at 2.84 and 2 at 2.85 Å), 1 Ag at 2.84 Å and 5 Au (2 at 2.88, 1 at 2.90 and 2 at 2.91 Å) [cuboctahedron]"}, "lowest_mixture_of_other_formulas": [{"formula": "Pd2AgAu3", "space_group": "Fddd", "share_of_atoms": 0.75, "formation_energy_eV_per_atom": -0.126, "structure_is_from": "Alexandria"}, {"formula": "PdAu", "space_group": "I4_1/amd", "share_of_atoms": 0.25, "formation_energy_eV_per_atom": -0.111, "structure_is_from": "our own calculations"}], "energy_above_that_mixture_meV_per_atom": 31}, "structure": {"cell": {"a": 18.664, "b": 2.879, "c": 4.912, "beta": 93.9}, "sites": [["Pd", "2a", 0, 0, 0], ["Pd", "4i", 0.1248, 0, 0.379], ["Ag", "2d", 0, 0.5, 0.5], ["Au", "4i", 0.2504, 0, 0.7489], ["Au", "4i", 0.3781, 0, 0.1203]], "relaxed_in": "r²SCAN", "before_relaxation": {"source": "a calculated one from the Alexandria database", "space_group": "C2/m", "cell": {"a": 18.806, "b": 2.931, "c": 4.936, "beta": 93.28}, "sites": [["Pd", "2a", 0, 0, 0], ["Pd", "4i", 0.1248, 0, 0.3775], ["Ag", "2d", 0, 0.5, 0.5], ["Au", "4i", 0.2503, 0, 0.7487], ["Au", "4i", 0.3779, 0, 0.1214]]}}, "notes_on_the_results": {"notes": ["Another structure of this formula, one from OQMD in space group I4/mmm, lies 26 meV per atom below the crystal. That structure has a formation energy of −0.117 eV per atom and 16.5 Å³ per atom, and is listed with 8 atoms in its primitive cell. On its own mesh of k-points, that structure's gap is zero in r²SCAN.", "No lower state came from starting with parallel spins."]}, "run_times": {"relaxation_and_ground_state": ["The learned potential PET-MAD, first guess at the structure, which DFT may not use (8 atoms): 12 s on 4 vCPUs (Intel Xeon).", "r²SCAN single point, 2 runs (8 atoms): 14 s (64 k-points, spin-polarised) and 18 s (288 k-points, light settings) on 4 vCPUs (Intel Xeon).", "r²SCAN single point, 3 runs (8 atoms): from 12 s to 41 s (both of those: 288 k-points, spin-polarised, light settings) on 16 vCPUs (Intel Xeon), summing to 74 s.", "r²SCAN relaxation, 2 runs (8 atoms, 6 steps): 8 s (320 k-points) and 34 s (720 k-points) on 16 vCPUs.", "r²SCAN single point with band energies (8 atoms, 360 k-points, bands at 496 k-points): 10 s on 16 vCPUs (Intel Xeon).", "r²SCAN single point with density of states (8 atoms, 196 k-points, 1,568-point k-mesh for the density of states): 25 s on 16 vCPUs (Intel Xeon).", "r²SCAN+SOC single point with density of states (8 atoms, 196 k-points, 1,568-point k-mesh for the density of states): 42 s on 16 vCPUs (Intel Xeon).", "Together these used 54 vCPU-minutes."]}}